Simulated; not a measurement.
{"formula": "FeBO3", "space_group": "R-3c", "property": "the optical frequencies, with the atoms that move in each", "method": {"name": "lattice dynamics at Γ, starting from the crystal as relaxed in B3LYP", "program": "our DFT code", "run_in": "B3LYP", "as_run": ["Our DFT code calculated the vibrations at Γ by perturbation theory in B3LYP, for the relaxed crystal, in its magnetic order. The force constants come from a coarser k-mesh than usual, on which soft polar vibrations come out too soft."], "in_general": "The harmonic frequencies at the zone centre of the primitive cell are calculated in the ground state's own method and magnetic order, for a metal or an insulator. They leave out the longitudinal shift, anharmonicity and the rest of the zone, so they can't show that a crystal is stable. Against 15 or more crystals' measurements, r²SCAN's and HSE06's highest frequency was typically 2 or 3% off, more if soft. Our DFT code gives the force constants, or VASP the forces on displaced atoms, from which our own scripts take them. The scripts impose the crystal's symmetry and the acoustic sum rule, and find the modes."}, "notes": ["Our DFT code calculated the vibrations at Γ by perturbation theory in B3LYP, for the relaxed crystal, in its magnetic order. The force constants come from a coarser k-mesh than usual, on which soft polar vibrations come out too soft."], "values": {"lowest_optical_vibration_at_Γ_in_cm⁻¹": 211, "highest_vibration_at_Γ_without_the_longitudinal_shift_in_cm⁻¹": 1214}, "structure": {"cell": {"a": 4.65, "c": 14.687}, "sites": [["Fe", "6b", 0, 0, 0], ["B", "6a", 0, 0, 0.25], ["O", "18e", 0.2961, 0, 0.25]], "relaxed_in": "B3LYP", "starting_structure": "a measured one from the Crystallography Open Database"}, "notes_on_the_results": {"notes": ["Optical vibrations at Γ in cm⁻¹, each with the element that has the largest share of its kinetic energy: 211 (50% Fe), 212 (×2, 87% Fe), 262 (×2, 86% O), 265 (×2, 64% O), 309 (×2, 68% O), 317 (100% Fe), 364 (81% O), 368 (×2, 99% O), 375 (95% O), 486 (80% O), 632 (×2, 92% O), 645 (×2, 91% O), 706 (79% B), 751 (61% B), 929 (100% O), 934 (100% O), 1195 (×2, 75% B), 1214 (×2, 76% B). In a polar crystal these are the transverse frequencies.", "Each element's frequency in cm⁻¹, if one of its atoms moved in every primitive cell, all in step, with the other atoms held, as a root mean square over sites and directions: Fe 232, B 947 and O 578. The root mean square of all the frequencies at Γ, with the three acoustic ones as zero, is 625 cm⁻¹."]}, "run_times": {"this_calculation": ["Our DFT code, B3LYP DFPT Γ-point phonons with their ground state (10 atoms, 50 k-points, spin-polarised): 8.1 min on 16 vCPUs (Intel Xeon)."]}}